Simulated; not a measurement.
{"formula": "Au2AsP2", "space_group": "C2/m", "property": "Seebeck coefficient against doping and temperature", "of": {"carriers": "electrons"}, "method": {"name": "Boltzmann equation at a constant relaxation time, on r²SCAN's bands with spin–orbit coupling", "program": "The DFT code and BoltzTraP2 26.3.1", "known_error": "In our tests on six undoped semimetals at 300 K, it had the wrong sign in four, and missed the measured coefficients by 9 to 177 μV/K. In later tests with the DFT code on ScAs and WSi₂, whose bands overlap by over 1 eV, it had the right signs, and missed their small coefficients by up to 7 μV/K. Our only test on a doped crystal whose bands overlap by over 0.1 eV in r²SCAN was Cu₃SbSe₄, which is really a semiconductor, and there it missed measured coefficients by up to 340 μV/K."}, "notes": ["BoltzTraP2 interpolated the bands from 603 k-points that symmetry leaves distinct, and misses further points near the edges by about 1 meV.", "Each mass is that of one parabolic band with as many electrons and the same conductivity or Seebeck coefficient. Those are of the electrons alone, and count the undoped crystal's own among them.", "The values without an axis are for grains of all orientations side by side. In so low a symmetry the axes are the conductivity's principal ones, which are found anew at each doping and temperature.", "While one sign of carrier conducts, the coefficient depends on how the relaxation time changes with energy, and not on its length. The second set of values has scattering in proportion to the density of states, which in doped crystals missed measurements by more, nearly always falling short, and sometimes had the wrong sign. Among undoped semimetals it had the measured sign in CoSi, NbP, NbAs, TaAs and ScAs, but on r²SCAN's bands not in Fe₂VAl.", "Doping only moves the Fermi level in the static crystal's bands, which is crude at 10²¹ per cm³. Phonon drag and polarons are left out, and whether the crystal can be so doped or so heated isn't calculated."], "caution": "Some of these results are doubtful; see the notes after them.", "structure": {"cell": {"a": 5.94, "b": 14.712, "c": 4.866, "beta": 109.23}, "sites": [["Au", "4e", 0.25, 0.25, 0], ["Au", "4h", 0, 0.1194, 0.5], ["As", "4i", 0.2952, 0, 0.0209], ["P", "8j", 0.175, 0.3729, 0.6723]], "relaxed_in": "r²SCAN", "starting_structure": "a calculated one, made by putting other elements into a structure from the Materials Project or the Crystallography Open Database and relaxing it with the learned potential PET-OMat"}, "values": {"net_doping_per_cm3": [1e+18, 1e+19, 1e+20, 1e+21], "seebeck_coefficient_microvolt_per_K": {"300 K": [-4, -8, -29, -27], "600 K": [-1, -8, -54, -51], "900 K": [-4, -11, -67, -71]}, "seebeck_coefficient_with_scattering_by_density_of_states_microvolt_per_K": {"300 K": [-40, -44, -9, -7], "600 K": [-59, -58, -20, -4], "900 K": [-53, -51, -27, 9]}, "seebeck_coefficient_by_axis_microvolt_per_K": {"best conducting": {"300 K": [-12, -18, -26, -21], "600 K": [-12, -20, -51, -40], "900 K": [-10, -18, -66, -56]}, "second": {"300 K": [30, 36, -48, -31], "600 K": [53, 56, -94, -59], "900 K": [49, 49, -18, -85]}, "third": {"300 K": [8, -2, -32, -43], "600 K": [-18, -29, -34, -76], "900 K": [-62, -71, -127, -101]}}, "conductivity_over_relaxation_time_1e18_per_ohm_m_s": {"300 K": [9.9, 10, 16, 87], "600 K": [12, 12, 17, 85], "900 K": [15, 15, 19, 81]}, "conductivity_over_relaxation_time_by_axis_1e18_per_ohm_m_s": {"best conducting": {"300 K": [22, 23, 39, 160], "600 K": [26, 27, 39, 150], "900 K": [33, 33, 41, 140]}, "second": {"300 K": [4.9, 4.7, 5.4, 57], "600 K": [6.3, 6.1, 5.9, 55], "900 K": [8.7, 8.6, 8.0, 53]}, "third": {"300 K": [2.4, 2.4, 4.8, 48], "600 K": [3.3, 3.3, 5.6, 48], "900 K": [4.8, 4.9, 7.2, 47]}}, "undoped_seebeck_coefficient_microvolt_per_K": {"300 K": -3, "600 K": 0, "900 K": -3}, "undoped_seebeck_coefficient_with_scattering_by_density_of_states_microvolt_per_K": {"300 K": -40, "600 K": -59, "900 K": -53}, "undoped_seebeck_coefficient_by_axis_microvolt_per_K": {"best conducting": {"300 K": -12, "600 K": -11, "900 K": -9}, "second": {"300 K": 29, "600 K": 53, "900 K": 48}, "third": {"300 K": 9, "600 K": -17, "900 K": -61}}, "undoped_conductivity_over_relaxation_time_1e18_per_ohm_m_s": {"300 K": 9.9, "600 K": 12, "900 K": 15}, "undoped_conductivity_over_relaxation_time_by_axis_1e18_per_ohm_m_s": {"best conducting": {"300 K": 22, "600 K": 26, "900 K": 33}, "second": {"300 K": 5.0, "600 K": 6.3, "900 K": 8.8}, "third": {"300 K": 2.4, "600 K": 3.3, "900 K": 4.8}}, "undoped_carriers_of_each_sign_per_cm3": {"300 K": 2.8e+19, "600 K": 3.9e+19, "900 K": 6.1e+19}, "fermi_level_above_the_conduction_band_bottom_eV": {"300 K": [0.11, 0.13, 0.27, 0.66], "600 K": [0.13, 0.14, 0.26, 0.65], "900 K": [0.15, 0.16, 0.25, 0.63]}, "conductivity_mass_in_electron_masses": {"300 K": [0.12, 0.12, 0.17, 0.32], "600 K": [0.14, 0.14, 0.18, 0.33], "900 K": [0.17, 0.17, 0.2, 0.35]}, "seebeck_mass_in_electron_masses": {"300 K": [0.21, 0.21, 0.22, 0.9], "600 K": [0.22, 0.22, 0.25, 0.86], "900 K": [0.27, 0.27, 0.32, 0.82]}, "highest_power_factor_over_relaxation_time_1e10_W_per_m_K2_s": {"300 K": 7.3, "600 K": 24, "900 K": 42}, "doping_at_that_power_factor_per_cm3": {"300 K": 6e+20, "600 K": 7e+20, "900 K": 8e+20}, "seebeck_coefficient_at_that_power_factor_microvolt_per_K": {"300 K": -36, "600 K": -60, "900 K": -80}, "overlap_of_these_bands_eV": 0.18}, "ground_state": {"method": "r²SCAN", "program": "dft", "energy_above_hull_meV_per_atom": 0, "magnetic_order": "none"}, "notes_on_the_results": {"notes": ["The undoped crystal's own electrons and holes change the coefficient by 10 μV/K or more up to 10¹⁹ per cm³ at 300 K, up to 10²⁰ at 600 K and up to 10²⁰ at 900 K, and the second set's often at heavier doping and lower temperature too. Those values hang on the overlap, and on giving electrons and holes the same relaxation time. r²SCAN can close a real gap. HSE06 gives these bands no gap.", "The bands have an overlap of 0.18 eV, against an overlap of 0.11 eV without spin–orbit coupling. A narrow gap or an overlap can change much with the method, and these results with it.", "Within 0.3 eV of their bottom, the conduction bands have minima at the zone-boundary point k = (0, 0, 0.5) (one valley). Here k is in the reciprocal axes of the conventional cell. Valleys with a barrier of under 15 meV between them count as one.", "If the real crystal has a gap, even HSE06 may leave it too narrow or closed, since the structure was relaxed without one, which can move the bonds that set it.", "The undoped values hang on the overlap, and the coefficient above all on the assumption that electrons and holes have the same relaxation time.", "The highest power factor is sought among the dopings of 10¹⁷ to 10²¹ per cm³ that give the coefficient the carriers' own sign, and leave the Fermi level within 0.5 eV of the overlap. At 300, 600 and 900 K its coefficient is under 100 μV/K in size, so the carriers' own conduction of heat would leave a poor thermoelectric.", "The remaining notes are on the crystal's structure and ground state.", "The ground state's bands, in r²SCAN, touch or overlap only slightly, and that functional can close a real gap."]}, "run_times": {"this_property": ["r²SCAN+SOC single point with band energies, 3 runs (10 atoms, 108 k-points): from 24 s (bands at 77 k-points) to 1.8 min (bands at 296 k-points) on 16 vCPUs, summing to 2.8 min.", "BoltzTraP2, band interpolation and Boltzmann transport (10 atoms, 4 bands, 603 irreducible k-points): 8 s on 4 vCPUs (AMD EPYC).", "BoltzTraP2, band interpolation and search for valleys (10 atoms, 4 bands, 603 irreducible k-points): 5 s on 4 vCPUs (AMD EPYC).", "Together these used 46 vCPU-minutes."]}}